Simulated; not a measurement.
{"formula": "LaRhIrSi2", "space_group": "I-4m2", "property": "orbital make-up of the electronic states", "method": {"name": "r²SCAN, with Löwdin's projections of the states", "program": "our DFT code", "known_error": "In our tests on 61 crystals, our DFT code and VASP agreed within 0.05 eV on a centre and 1 point on a share nine times in ten, but another choice of orbitals often changes a share by 10 to 60% of itself, and typically moves a centre by 0.1 eV, or by 0.3 for an early metal's d and 0.7 for a metal's p."}, "notes": ["Our DFT code projects the states on free atoms' orbitals, made orthogonal by Löwdin's method, and our own script averages over energy, so counts and shares are approximate.", "A shell's centre is the mean energy of the middle 80% of its filled states, over all its element's atoms, and its marks are the means around their 10% and 90% points. Its count includes its share of the bonds, so a formally empty shell has one too.", "Energies are from the Fermi level, and states are counted down to −12 eV, or −17 for La 5d and Si 3p. A shell may have gaps between its marks, so its centre is a mean and needn't be a level. Weight in a distant band can pull a mark far out, and the centre too.", "Densities of states are of both spins, and are converged to about 5%, except beside narrow peaks and in dips. Those at the Fermi level are averaged over about 0.1 eV, so beside a steep edge they take in its tail.", "The rest of the states lies in shells that aren't named, such as most elements' outer s, or in no orbital, as between the atoms. Most metals' empty p shells aren't projected on, so their neighbours' counts and shares take in part of that weight.", "The d shell of La is wide enough to take in part of the neighbours' states, so its weight in the filled states and at the Fermi level can be too high.", "The f shell of La is empty in the free atom, so its count is mixed in from other states, and its weight in the filled states and at the Fermi level depends much on the projection.", "These states are calculated without spin–orbit coupling, which would split Ir 5d."], "values": {"filled_shells": {"La 5d": {"electrons_per_atom": 2.2, "centre_eV": -3.09, "lower_mark_eV": -8.3, "upper_mark_eV": -0.4}, "La 4f": {"electrons_per_atom": 0.2, "centre_eV": -2.36, "lower_mark_eV": -5.9, "upper_mark_eV": -0.3}, "Rh 4d": {"electrons_per_atom": 8.3, "centre_eV": -3.51, "lower_mark_eV": -5.9, "upper_mark_eV": -1.8}, "Ir 5d": {"electrons_per_atom": 8.0, "centre_eV": -3.73, "lower_mark_eV": -6.1, "upper_mark_eV": -1.8}, "Si 3p": {"electrons_per_atom": 2.7, "centre_eV": -4.06, "lower_mark_eV": -6.8, "upper_mark_eV": -1.2}}, "states_at_the_fermi_level_per_eV_per_atom": 0.37, "mean_states_per_eV_per_atom_in_ranges_from_the_fermi_level": {"−1.5 to 0 eV": 0.4, "−0.3 to 0 eV": 0.33, "0 to 0.3 eV": 0.43, "0 to 1.5 eV": 0.55}, "shares_at_the_fermi_level_percent": {"La 5d": 32, "Si 3p": 22, "Rh 4d": 15, "Ir 5d": 15, "La 4f": 4, "the rest": 12}, "states_at_the_fermi_level_per_eV_per_atom_of_its_element": {"La 5d": 0.6, "La 4f": 0.08, "Rh 4d": 0.27, "Ir 5d": 0.27, "Si 3p": 0.2}}, "structure": {"cell": {"a": 4.121, "c": 10.39}, "sites": [["La", "2a", 0, 0, 0], ["Rh", "2c", 0, 0.5, 0.25], ["Ir", "2d", 0, 0.5, 0.75], ["Si", "4e", 0, 0, 0.3698]], "relaxed_in": "r²SCAN", "starting_structure": "a calculated one from the Alexandria database"}, "ground_state": {"method": "r²SCAN", "program": "our DFT code", "energy_above_hull_meV_per_atom": 0, "magnetic_order": "none"}, "notes_on_the_results": {"notes": ["Within 1.5 eV of the Fermi level the density of states, per eV and atom and averaged over about 0.1 eV, is highest (0.79) at +0.50 eV. It stays above half of that from +0.03 to +1.23 eV. Within 1.5 eV of the Fermi level it is lowest (0.27) at the upper end of that range."]}, "run_times": {"this_property": ["Our DFT code, r²SCAN single point with density of states (5 atoms, 9×9×9 k-mesh, 17×17×17 k-mesh for the density of states): 45 s on 4 vCPUs (AMD EPYC)."]}}